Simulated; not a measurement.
{"material": "amorphous SiO₂/largely crystalline HfO₂ with an oxide layer of 75% Li and 25% Eu", "family": "dipole layers between amorphous silica and largely crystalline hafnia", "design": {"dopant": "Li", "codopant": "Eu", "share": 25}, "added_cations_1e14_per_cm2": {"Eu": 1.81, "Li": 5.44}, "method": "Learned potentials made this structure. NEP89 quenched the two films, and PET-MAD relaxed them, and then, with every mass set to 25 u, melted the middle of the stack at 5000 K, held it at 3200 K for 4.5 ps, cooled it to 1400 K in 9 ps and then to 100 K, and relaxed it. r²SCAN in VASP at 420 eV (PAW, Γ point, dipole correction) then relaxed it for up to 12 steps, towards 0.12 eV/Å. Atoms tagged 0 stayed where the potentials put them, and those tagged 2 moved as one body. A threshold shift is the vacuum step of a blank, which is the same stack with a layer of HfO₂, less this stack's. The learned potential is poor for open 4f shells, so it melted Y in place of Eu, and only the DFT relaxation tells the two apart. There Eu is trivalent, with its 4f electrons held in the core, so their levels are left out of the gap. Our DFT code has no PAW file of Eu, Gd or Yb with 4f in the core, so VASP calculated these cells. The undoped ones are our DFT code's.", "check_against_measurements": "This method missed its check: for six elements, differences between mean shifts were 0.32 V off, where 0.25 was allowed and predicting no change gives 0.44. That supports a large change's direction, and not its size. The other quantities are unchecked. No measured shift was compared for Eu. No measured shift was compared for Li.", "limits": "There is no silicon channel, gate metal or fixed charge, and the layer was put at the interface by hand. The potentials have no explicit long-range electrostatics. PET-MAD's energies favour large dipoles more than r²SCAN's do, so it probably exaggerates differences between layers. The slab's free faces can set its gap. The melt's height is fixed by an assumed volume for each oxide, which the added thickness mostly repeats.", "note": "This is one small glass. Its step scatters from glass to glass by 0.6 to 1.2 V, depending on the layer, so only the mean of many is a prediction. A state's shares are of its weight inside VASP's PAW spheres, and another division would give other shares.", "zero_of_the_shifts": "The blank only adds HfO₂ to HfO₂, which should shift nothing, yet its vacuum step lies 0.26 ± 0.05 V from that of the stack with no layer, for an unknown cause. So the zero of these shifts is unsure by about that much, and those from the blank were mostly more negative than the measured ones.", "threshold_shift_of_all_cells_V": {"mean": -0.708, "standard_error": 0.075, "cells": 128, "mean_from_the_stack_with_no_layer": -0.443}, "r2SCAN": {"vacuum_step_hafnia_less_silica_eV": -1.715, "slab_gap_eV": 3.533, "highest_filled_state_shares": {"Si": 0.02, "O": 0.97, "Hf": 0.0, "Li": 0.01, "Eu": 0.0}, "lowest_empty_state_shares": {"Si": 0.0, "O": 0.14, "Hf": 0.86, "Li": 0.0, "Eu": 0.0}, "threshold_shift_V": -0.151, "largest_force_left_eV_per_angstrom": 0.332, "dopants": {"Eu": {"effective_coordination_number": 5.07, "oxygen_bond_angstrom": 2.293, "share_of_its_oxygens_on_Si": 0.18, "share_of_its_oxygens_on_Hf": 1.0}, "Li": {"effective_coordination_number": 2.67, "oxygen_bond_angstrom": 1.936, "share_of_its_oxygens_on_Si": 0.62, "share_of_its_oxygens_on_Hf": 0.56}}, "Si_O_Si_bridges": 42, "oxygens_on_one_Si": 12, "O_O_bonds": 0}, "structure_from_the_learned_potentials": {"cell_angstrom": [10.5, 10.5, 28.0], "elements": "Si O O O O Si O Si O O O O O O O O Si O O O O Si Si O Si Si Si Si O O O O O O O O O Si O O O Si Si O O O Si O Si Si Si Si O O Si O O O O O O O Si Si O O Si Si O Si O O O O O O O Hf O O O O O O Hf Hf Hf Hf Hf Hf Hf O O Hf Hf Hf Hf Hf Hf Hf Hf Hf Hf O O O O O Hf O O O Hf O O Hf O O O O O O O O O O O O O Hf O O Hf O O O O O Hf O O O O O O Li O O O Eu Li Li Eu O Li Li Li O", "tags": "00000110011001011111111110001000100000011011111001110100100101001111111022111212111212111222212111111221221221112122111222122212221122221112211211111111111111", "positions_angstrom": [[9.438, 1.567, 7.351], [3.667, 6.087, 7.511], [10.252, 8.343, 5.731], [7.912, 2.169, 7.504], [0.241, 3.894, 8.632], [0.665, 8.728, 11.791], [6.181, 10.464, 13.911], [0.986, 3.529, 7.259], [6.335, 0.138, 7.266], [10.158, 1.52, 13.965], [4.742, 8.29, 11.24], [3.45, 8.221, 9.034], [4.907, 9.695, 5.374], [0.012, 2.029, 11.304], [9.073, 8.654, 8.23], [2.049, 1.98, 12.731], [7.006, 4.061, 12.791], [5.93, 4.646, 13.837], [0.409, 5.298, 10.966], [3.019, 4.14, 14.048], [2.183, 8.175, 11.964], [7.708, 6.752, 12.048], [0.551, 1.33, 12.651], [10.285, 7.844, 12.847], [10.036, 4.878, 9.703], [6.342, 1.71, 7.621], [2.511, 9.424, 8.444], [1.383, 8.343, 5.934], [0.668, 10.249, 12.308], [2.467, 2.821, 7.381], [5.47, 8.047, 7.314], [5.261, 2.635, 6.805], [2.379, 1.858, 15.304], [9.355, 0.16, 6.571], [1.267, 4.969, 6.585], [10.402, 2.577, 6.495], [9.43, 6.233, 8.971], [3.481, 10.419, 5.786], [10.253, 1.352, 8.745], [2.041, 10.267, 9.684], [5.186, 6.361, 9.515], [2.72, 5.62, 6.264], [5.066, 0.687, 12.967], [8.949, 3.681, 10.082], [5.925, 2.006, 9.168], [6.224, 6.265, 11.827], [2.973, 2.559, 13.981], [7.583, 8.795, 5.985], [6.082, 9.27, 6.45], [6.59, 2.044, 10.632], [4.891, 6.672, 11.072], [9.331, 7.737, 9.54], [2.229, 6.995, 5.5], [8.089, 1.373, 10.513], [9.071, 9.065, 6.642], [2.196, 9.582, 5.215], [4.206, 7.992, 13.745], [1.453, 8.596, 7.54], [3.56, 4.339, 5.598], [8.212, 7.556, 10.736], [3.37, 10.364, 7.426], [0.105, 8.367, 10.326], [4.518, 7.212, 8.323], [3.714, 2.834, 6.284], [5.729, 1.019, 11.546], [9.137, 9.672, 14.417], [3.678, 8.675, 12.382], [9.181, 8.124, 14.027], [4.492, 1.979, 13.734], [9.485, 2.113, 10.07], [3.746, 10.281, 12.609], [3.457, 1.497, 5.355], [0.422, 9.753, 20.758], [3.926, 1.979, 20.966], [7.385, 8.552, 16.928], [7.814, 1.155, 15.986], [8.974, 0.476, 18.609], [7.424, 0.506, 22.347], [5.572, 3.135, 19.173], [7.42, 9.752, 20.76], [7.738, 2.766, 13.435], [5.68, 5.714, 18.746], [2.173, 3.452, 19.099], [5.672, 6.913, 22.778], [7.499, 4.759, 18.647], [3.924, 0.505, 22.345], [8.123, 0.941, 14.168], [7.418, 9.67, 18.595], [2.097, 7.426, 16.967], [2.173, 8.344, 21.243], [9.173, 3.097, 21.262], [9.171, 4.471, 22.732], [2.174, 1.656, 22.782], [9.136, 7.199, 17.212], [5.673, 8.343, 21.242], [0.272, 9.863, 18.584], [2.158, 2.376, 17.211], [5.545, 2.254, 17.451], [4.108, 5.847, 14.158], [3.98, 4.752, 18.731], [4.058, 9.761, 18.568], [7.422, 5.763, 22.357], [3.922, 5.764, 22.356], [5.674, 8.61, 19.161], [9.172, 6.912, 22.778], [5.671, 9.718, 22.709], [3.752, 5.935, 11.945], [2.171, 4.471, 22.731], [5.674, 3.095, 21.263], [0.48, 3.57, 17.075], [4.011, 3.559, 17.034], [0.468, 8.804, 16.876], [0.422, 5.762, 22.355], [2.561, 6.076, 18.444], [3.921, 4.503, 20.777], [0.424, 0.506, 22.346], [9.208, 3.4, 19.115], [7.722, 7.762, 13.323], [3.562, 1.114, 17.985], [0.422, 4.504, 20.776], [5.672, 4.471, 22.731], [7.423, 4.505, 20.776], [2.167, 8.915, 18.98], [0.423, 1.982, 20.967], [9.176, 9.716, 22.71], [2.172, 6.912, 22.776], [0.731, 0.926, 17.386], [3.923, 7.227, 20.961], [0.422, 7.226, 20.959], [9.173, 8.342, 21.243], [9.181, 5.894, 18.939], [7.204, 3.332, 17.182], [2.175, 3.095, 21.262], [9.174, 1.655, 22.784], [7.422, 7.226, 20.96], [7.425, 1.981, 20.968], [5.383, 6.55, 15.595], [5.927, 0.36, 17.954], [0.426, 4.824, 18.649], [5.676, 1.656, 22.785], [2.174, 9.718, 22.711], [0.433, 6.265, 17.232], [9.209, 8.497, 18.998], [3.918, 9.752, 20.758], [2.614, 6.545, 15.346], [2.628, 0.93, 10.827], [7.677, 5.884, 16.977], [6.462, 3.503, 11.34], [3.892, 8.748, 16.847], [9.232, 2.186, 17.301], [6.092, 6.922, 17.446], [6.745, 5.239, 15.496], [5.63, 8.623, 15.358], [9.394, 7.108, 15.209], [0.436, 10.437, 15.534], [2.007, 6.099, 11.316], [10.13, 4.914, 12.567], [8.262, 5.242, 12.512]]}, "structure_after_r2SCAN": {"cell_angstrom": [10.5, 10.5, 28.0], "elements": "Si O O O O Si O Si O O O O O O O O Si O O O O Si Si O Si Si Si Si O O O O O O O O O Si O O O Si Si O O O Si O Si Si Si Si O O Si O O O O O O O Si Si O O Si Si O Si O O O O O O O Hf O O O O O O Hf Hf Hf Hf Hf Hf Hf O O Hf Hf Hf Hf Hf Hf Hf Hf Hf Hf O O O O O Hf O O O Hf O O Hf O O O O O O O O O O O O O Hf O O Hf O O O O O Hf O O O O O O Li O O O Eu Li Li Eu O Li Li Li O", "tags": "00000110011001011111111110001000100000011011111001110100100101001111111022111212111212111222212111111221221221112122111222122212221122221112211211111111111111", "positions_angstrom": [[9.438, 1.567, 7.351], [3.667, 6.087, 7.511], [10.252, 8.343, 5.731], [7.912, 2.169, 7.504], [0.241, 3.894, 8.632], [0.757, 8.719, 11.748], [6.336, 10.374, 13.775], [0.986, 3.529, 7.259], [6.335, 0.138, 7.266], [10.216, 1.418, 14.032], [4.817, 8.233, 11.248], [3.45, 8.221, 9.034], [4.907, 9.695, 5.374], [-0.045, 2.104, 11.424], [9.073, 8.654, 8.23], [2.105, 1.938, 12.759], [7.099, 3.933, 12.764], [6.076, 4.501, 13.852], [0.421, 5.256, 10.969], [3.201, 4.078, 13.984], [2.257, 8.14, 12.003], [7.815, 6.648, 12.066], [0.608, 1.3, 12.69], [10.377, 7.89, 12.84], [10.059, 4.892, 9.687], [6.342, 1.71, 7.621], [2.511, 9.424, 8.444], [1.383, 8.343, 5.934], [0.71, 10.258, 12.225], [2.467, 2.821, 7.381], [5.47, 8.047, 7.314], [5.261, 2.635, 6.805], [2.647, 1.764, 15.284], [9.355, 0.16, 6.571], [1.267, 4.969, 6.585], [10.402, 2.577, 6.495], [9.43, 6.233, 8.971], [3.481, 10.419, 5.786], [10.253, 1.352, 8.745], [2.057, 10.264, 9.697], [5.236, 6.358, 9.493], [2.72, 5.62, 6.264], [5.175, 0.585, 12.883], [8.988, 3.68, 10.124], [5.92, 2.003, 9.152], [6.307, 6.225, 11.838], [3.136, 2.498, 13.943], [7.583, 8.795, 5.985], [6.082, 9.27, 6.45], [6.609, 1.967, 10.594], [4.976, 6.618, 11.062], [9.365, 7.739, 9.542], [2.229, 6.995, 5.5], [8.122, 1.338, 10.47], [9.071, 9.065, 6.642], [2.196, 9.582, 5.215], [4.334, 7.887, 13.775], [1.453, 8.596, 7.54], [3.56, 4.339, 5.598], [8.297, 7.532, 10.791], [3.37, 10.364, 7.426], [0.173, 8.334, 10.298], [4.518, 7.212, 8.323], [3.714, 2.834, 6.284], [5.75, 0.879, 11.422], [9.168, 9.567, 14.531], [3.773, 8.569, 12.424], [9.324, 8.02, 14.065], [4.632, 1.917, 13.591], [9.517, 2.103, 10.081], [3.829, 10.187, 12.622], [3.457, 1.497, 5.355], [0.804, 9.484, 20.754], [4.308, 1.711, 20.962], [7.738, 8.326, 16.963], [7.582, 1.112, 15.962], [9.318, 0.174, 18.436], [7.807, 0.238, 22.343], [5.954, 2.87, 19.17], [7.802, 9.484, 20.756], [7.874, 2.622, 13.346], [6.028, 5.463, 18.74], [2.572, 3.15, 19.109], [6.054, 6.645, 22.774], [7.862, 4.544, 18.671], [4.306, 0.237, 22.342], [8.168, 0.839, 14.19], [7.772, 9.382, 18.632], [2.458, 7.192, 17.113], [2.555, 8.076, 21.239], [9.556, 2.829, 21.258], [9.553, 4.203, 22.728], [2.556, 1.388, 22.778], [9.487, 6.961, 17.243], [6.055, 8.075, 21.238], [0.63, 9.629, 18.607], [2.564, 2.121, 17.221], [6.004, 1.971, 17.399], [4.337, 5.74, 14.152], [4.377, 4.438, 18.728], [4.448, 9.536, 18.605], [7.804, 5.495, 22.353], [4.304, 5.495, 22.353], [6.034, 8.325, 19.175], [9.554, 6.644, 22.774], [6.054, 9.449, 22.706], [3.853, 5.882, 11.96], [2.553, 4.203, 22.727], [6.056, 2.827, 21.259], [0.896, 3.346, 17.086], [4.44, 3.282, 17.033], [0.811, 8.565, 16.919], [0.804, 5.494, 22.352], [2.889, 5.752, 18.516], [4.303, 4.235, 20.774], [0.806, 0.238, 22.342], [9.599, 3.125, 19.113], [7.864, 7.591, 13.406], [3.987, 0.834, 17.854], [0.804, 4.236, 20.772], [6.055, 4.203, 22.727], [7.805, 4.237, 20.772], [2.534, 8.642, 19.002], [0.805, 1.713, 20.963], [9.558, 9.448, 22.707], [2.554, 6.644, 22.772], [1.158, 0.695, 17.49], [4.305, 6.959, 20.957], [0.804, 6.958, 20.955], [9.555, 8.074, 21.239], [9.566, 5.626, 18.942], [7.601, 3.171, 17.241], [2.557, 2.827, 21.259], [9.556, 1.387, 22.78], [7.805, 6.958, 20.956], [7.807, 1.713, 20.964], [5.704, 6.414, 15.536], [6.303, 0.144, 18.175], [0.827, 4.581, 18.648], [6.058, 1.388, 22.781], [2.556, 9.45, 22.707], [0.788, 6.038, 17.248], [9.577, 8.24, 19.038], [4.3, 9.483, 20.754], [2.989, 6.345, 15.499], [2.872, 0.678, 10.957], [8.018, 5.68, 16.989], [6.481, 3.402, 11.344], [4.252, 8.509, 16.924], [9.582, 1.98, 17.216], [6.413, 6.695, 17.423], [7.046, 5.12, 15.466], [5.958, 8.495, 15.349], [9.687, 7.037, 15.236], [0.502, 9.901, 15.546], [2.006, 5.955, 11.566], [9.967, 4.093, 12.122], [8.329, 5.107, 12.473]]}, "run_times": ["melt and quench of 2 cells with the learned potential PET-MAD, 64 runs (158 atoms): 2,385 to 8,023 s each on 4 vCPUs (AMD EPYC, Intel Xeon).", "r²SCAN relaxation in VASP, 128 runs (158 atoms): 841 to 3,343 s each on 16 vCPUs (AMD EPYC, Intel Xeon).", "HSE06 single point in VASP, 4 runs (158 atoms): 1,158 to 1,667 s each on 16 vCPUs (AMD EPYC, Intel Xeon)."]}